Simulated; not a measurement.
{"what": "The passage of one Mn atom through monolayer GaSe with no defect.", "series": ["Metals through monolayer GaSe with no defect (the metal changes)", "Mn through openings in monolayer GaSe (the opening changes)", "Mn through sheets with no defect (the sheet changes)"], "method": "Plane-wave PAW DFT in our DFT code, with a smooth cutoff about 480 eV, Gaussian smearing of 0.01 eV, a dipole correction and a search for lower electronic states at each minimum and top. Structures, and every value that names no other method, are from r²SCAN+rVV10 on Γ alone, at its own lattice constant. The values of HSE06+rVV10, rev-vdW-DF2, RPBE are single points at those structures, and not their own minima or saddles. HSE06's rVV10 has our DFT code's own fitted damping. RPBE has no dispersion. Each value under energies includes the change that r²SCAN+rVV10 gave on a Γ-centred 3×3 k-mesh. The periodic cell is neutral, with one guest, and the sheet free-standing, with no substrate, metal film or field. Energies are static, with no zero-point or thermal terms, and with collinear spin and no spin–orbit coupling.", "search": "The learned potential PET-MAD-S 1.6 proposed the structures: it dropped the atom on up to ten spots of each face (or of one, where they're alike) and put it at 16 random places in the sheet, all within 2.8 Å of the cell's middle, and relaxed 3 ways through, of which 1 had its minima relaxed in DFT. The minima and tops given here were then relaxed in r²SCAN+rVV10, with every atom free and the cell fixed, the tops by a climbing elastic band. The atom was also dropped on any of the usual sites that those lacked in r²SCAN+rVV10 itself. The path is the lowest over all those hops, which may be joined through copies by symmetry. Hops that looked far lower than the highest weren't climbed. No path was tried on which the atom stays behind in place of one of the sheet's, so a lower route may exist.", "lab_check": "The barriers are unchecked, as we found no measured one for a metal's passage through a known opening. Against related measurements, mostly on supported sheets or bulk crystals, r²SCAN+rVV10 missed two of our marks. Taking a top under the free atom's energy plus 0.3 eV as passable, it gave 4 of 5 reported outcomes (3 of them inferred with DFT's help), but not the only one that was blocked, Au at bilayer silica. For K on graphene it gave a binding 46% (0.46 eV) stronger, and a height just over 7% lower, than those on graphite, against marks of 25% and 7%. It met our marks on 6 bond lengths in graphene's holes (1.2% off on average; 4 are EXAFS fits of N-doped carbon powders) and on adatoms' sites and magnetism (5 of 6 right, but not Co's site).", "known_errors": "The search can miss a lower path or minimum. A second one, with other random starts and twice the effort, moved 5 of 58 random cases' barriers by over 0.1 eV: one down by 0.4 eV (53%), and four up by 8 to 14%. Another learned potential led DFT to a barrier over 0.1 eV lower in 2 of 27 (by 4 to 5%), and to such a deeper minimum in 1 of 28 (by 7% of its binding). Cells about twice as large moved 10 barriers by 0.05 eV on average (1.5% of their mean, but 45% of the smallest), and their binding energies by up to 7%, though the cases that depend most on the k-mesh weren't among them. In 4 cases VASP, on the same structures, differed by up to 0.02 eV in the barrier (at most 8%) and up to 0.13 eV in the binding energy (29% of that one).", "definitions": "A minimum counts if the guest has pulled none of the sheet's atoms from its place, or else only where no other was found. A landing is the lowest such one that an atom dropped from that side relaxed into, which can lie within the sheet, or at which the proposed paths stopped at over 2.9 Å from the middle on that side, if the way from there has the same top. A barrier is the path's top over that landing, so it leaves out the energy to get away again afterwards. The binding energy is the free atom's and the empty sheet's, less that of the deepest minimum that counts, which needn't lie on the path. A height is over the sheet's middle plane, as that lies about the atom. The solid metal is Mn started in its antiferromagnetic γ form, which in r²SCAN+rVV10 slides to bcc. An atom is out of its place if it has lost over half of its bonds or, except at a landing, if the guest has taken its site. Such exchanges weren't searched for, and can lie much deeper.", "empty_sheet": {"cell": "Ga32Se32", "unstrained_lattice_constant_A": 3.751, "faces_are_alike": true, "widest_straight_channel_radius_to_the_nuclei_A": 2.17, "cell_moment_muB": {"r²SCAN+rVV10": 0.0, "HSE06+rVV10": 0.0, "rev-vdW-DF2": 0.0, "RPBE": 0.0}, "highest_filled_and_lowest_empty_level_from_the_upper_vacuum_eV": {"r²SCAN+rVV10": [-6.15, -3.47], "HSE06+rVV10": [-6.45, -3.37]}}, "free_atom_moment_muB": {"r²SCAN+rVV10": 5.0, "HSE06+rVV10": 5.0, "rev-vdW-DF2": 5.0, "RPBE": 5.0}, "outcome": "A trap lies on the path, out of which the atom has to climb about 1.1 eV in r²SCAN+rVV10, more than the barrier from above.", "energies": {"barrier_from_above_eV": {"r²SCAN+rVV10": 0.67, "HSE06+rVV10": 0.87, "rev-vdW-DF2": 0.37, "RPBE": 0.53}, "binding_energy_eV": {"r²SCAN+rVV10": 1.36, "HSE06+rVV10": 0.53, "rev-vdW-DF2": 1.82, "RPBE": 1.34}, "top_over_the_free_atom_eV": {"r²SCAN+rVV10": -0.18, "HSE06+rVV10": 0.53, "rev-vdW-DF2": -0.62, "RPBE": -0.01}, "top_over_the_deepest_minimum_eV": {"r²SCAN+rVV10": 1.18, "HSE06+rVV10": 1.06, "rev-vdW-DF2": 1.2, "RPBE": 1.33}, "deepest_minimum_over_the_solid_metal_eV": {"r²SCAN+rVV10": 2.09}, "top_over_the_solid_metal_eV": {"r²SCAN+rVV10": 3.28}}, "agreement": {"barrier_from_above": "The 4 functionals span 0.50 eV (75% of r²SCAN+rVV10's value), and agree on the sign.", "binding_energy": "The 4 functionals span 1.29 eV (95% of r²SCAN+rVV10's value), and agree on the sign.", "top_over_the_free_atom": "The 4 functionals span 1.15 eV (639% of r²SCAN+rVV10's value), and differ in sign."}, "landing_from_above": {"height_A": 3.07, "nearest_neighbours_A": {"Ga": [2.38], "Se": [2.42, 2.44, 2.47]}, "guest_hirshfeld_moment_muB": 3.9, "guest_bader_charge_e": 0.85, "sheet_bonds_opened": ["Ga–Se from 2.46 to 3.04 Å", "Ga–Se from 2.46 to 4.03 Å"], "largest_move_of_a_sheet_atom_A": 1.12, "cell_moment_muB": {"r²SCAN+rVV10": 3.0, "HSE06+rVV10": 3.0, "rev-vdW-DF2": 3.0, "RPBE": 3.0}, "highest_filled_and_lowest_empty_level_from_the_upper_vacuum_eV": {"r²SCAN+rVV10": [-4.96, -4.19], "HSE06+rVV10": [-5.11, -4.07]}}, "deepest_minimum": {"height_A": 0.0, "nearest_neighbours_A": {"Ga": [2.47, 2.47, 2.47, 2.47, 2.47, 2.47]}, "guest_hirshfeld_moment_muB": 2.99, "guest_bader_charge_e": 0.35, "largest_move_of_a_sheet_atom_A": 0.56, "cell_moment_muB": {"r²SCAN+rVV10": 3.0, "HSE06+rVV10": 3.0, "rev-vdW-DF2": 3.0, "RPBE": 3.0}, "highest_filled_and_lowest_empty_level_from_the_upper_vacuum_eV": {"r²SCAN+rVV10": [-5.27, -3.95], "HSE06+rVV10": [-5.47, -3.63]}}, "top_of_the_path": {"height_A": 0.91, "nearest_neighbours_A": {"Ga": [2.31, 2.41, 2.55, 2.57], "Se": [2.59, 2.71]}, "guest_hirshfeld_moment_muB": 3.26, "guest_bader_charge_e": 0.58, "largest_move_of_a_sheet_atom_A": 0.48, "cell_moment_muB": {"r²SCAN+rVV10": 3.0, "HSE06+rVV10": 3.0, "rev-vdW-DF2": 3.0, "RPBE": 3.0}, "highest_filled_and_lowest_empty_level_from_the_upper_vacuum_eV": {"r²SCAN+rVV10": [-4.54, -4.03], "HSE06+rVV10": [-4.78, -3.91]}, "energy_of_bending_the_sheet_alone_eV": 1.33}, "path": {"about": "From above to below, in r²SCAN+rVV10, without the finer mesh. Energies count from the landing from above, and the images' include the smearing's entropy.", "steps": [{"minimum_eV": 0.0, "height_A": 3.07, "nearest_neighbours_A": {"Ga": [2.38], "Se": [2.42, 2.44, 2.47]}}, {"hop": "climbed", "top_eV": 0.4, "images_height_A": [3.07, 3.18, 3.41, 3.35, 3.04, 2.68, 2.5], "images_eV": [0.0, 0.06, 0.12, 0.08, 0.29, 0.4, 0.0], "images_cell_moment_muB": [3.0, 5.0, 5.0, 5.0, 5.0, 3.0, 3.0]}, {"minimum_eV": 0.0, "height_A": 2.5, "nearest_neighbours_A": {"Se": [2.3, 2.54, 2.54], "Ga": [2.42, 2.42]}}, {"hop": "climbed", "top_eV": 0.71, "images_height_A": [2.5, 2.37, 1.86, 1.34, 0.91, 0.51, 0.34, 0.0], "images_eV": [0.0, 0.05, 0.46, 0.61, 0.71, 0.44, -0.09, -0.43], "images_cell_moment_muB": [3.0, 3.0, 3.0, 3.0, 3.0, 3.0, 3.0, 3.0]}, {"minimum_eV": -0.43, "height_A": 0.0, "nearest_neighbours_A": {"Ga": [2.47, 2.47, 2.47, 2.47, 2.47, 2.47]}}, {"hop": "climbed", "top_eV": 0.71, "images_height_A": [-0.0, -0.32, -0.48, -0.46, -0.56, -0.91, -1.77, -2.5], "images_eV": [-0.43, -0.14, 0.45, 0.52, 0.49, 0.71, 0.56, 0.0], "images_cell_moment_muB": [3.0, 3.0, 3.0, 3.0, 3.0, 3.0, 3.0, 3.0]}, {"minimum_eV": 0.0, "height_A": -2.5, "nearest_neighbours_A": {"Se": [2.3, 2.54, 2.54], "Ga": [2.42, 2.42]}}, {"hop": "a copy of another by symmetry", "top_eV": 0.4, "images_height_A": [-2.5, -2.68, -3.04, -3.35, -3.41, -3.18, -3.07], "images_eV": [0.0, 0.4, 0.29, 0.08, 0.12, 0.06, 0.0], "images_cell_moment_muB": [3.0, 3.0, 5.0, 5.0, 5.0, 5.0, 3.0]}, {"minimum_eV": 0.0, "height_A": -3.07, "nearest_neighbours_A": {"Ga": [2.38], "Se": [2.42, 2.44, 2.47]}}]}, "structures": {"about": "Cartesian positions in Å, from r²SCAN+rVV10, of the guest and of 24 of the sheet's atoms about its way.", "cell": [[15.003, 0.0, 0.0], [-7.501, 12.993, 0.0], [0.0, 0.0, 19.0]], "empty": ["Ga 0.00 2.17 1.22", "Ga 0.00 2.17 -1.22", "Se 1.88 1.08 2.37", "Se 1.88 1.08 -2.37", "Se 0.00 4.33 2.37", "Se 0.00 4.33 -2.37", "Ga 1.88 -1.08 1.22", "Ga 1.88 -1.08 -1.22", "Se 3.75 -2.17 2.37", "Se 3.75 -2.17 -2.37", "Ga 3.75 2.17 1.22", "Ga 3.75 2.17 -1.22", "Se -3.75 -2.17 2.37", "Se -3.75 -2.17 -2.37", "Ga -3.75 2.17 1.22", "Ga -3.75 2.17 -1.22", "Se -1.88 1.08 2.37", "Se -1.88 1.08 -2.37", "Ga 0.00 -4.33 1.22", "Ga 0.00 -4.33 -1.22", "Ga -1.88 -1.08 1.22", "Ga -1.88 -1.08 -1.22", "Se 0.00 -2.17 2.37", "Se 0.00 -2.17 -2.37"], "landing_from_above": ["Mn -0.10 2.20 2.76", "Ga 0.83 2.62 0.60", "Ga 0.06 2.16 -1.63", "Se 2.03 0.95 2.54", "Se 1.98 1.00 -2.62", "Se -0.05 4.64 2.70", "Se -0.02 4.43 -2.57", "Ga 1.86 -1.09 1.20", "Ga 1.88 -1.06 -1.25", "Se 3.73 -2.18 2.34", "Se 3.75 -2.19 -2.37", "Ga 3.72 2.16 1.20", "Ga 3.71 2.12 -1.25", "Se -3.78 -2.20 2.37", "Se -3.74 -2.16 -2.32", "Ga -3.73 2.13 1.30", "Ga -3.72 2.14 -1.14", "Se -2.16 0.92 2.72", "Se -1.93 1.05 -2.45", "Ga -0.02 -4.36 1.23", "Ga -0.01 -4.36 -1.21", "Ga -1.90 -1.04 1.29", "Ga -1.88 -1.05 -1.16", "Se 0.00 -2.17 2.36", "Se -0.03 -2.17 -2.33"], "deepest_minimum": ["Mn 1.87 1.08 0.00", "Ga 0.12 2.10 1.41", "Ga 0.12 2.10 -1.41", "Se 1.87 1.08 2.92", "Se 1.88 1.08 -2.93", "Se 0.00 4.34 2.38", "Se 0.00 4.34 -2.38", "Ga 1.87 -0.95 1.41", "Ga 1.88 -0.94 -1.41", "Se 3.76 -2.17 2.38", "Se 3.76 -2.17 -2.38", "Ga 3.63 2.10 1.41", "Ga 3.63 2.10 -1.41", "Se -3.75 -2.16 2.37", "Se -3.75 -2.16 -2.37", "Ga -3.75 2.17 1.21", "Ga -3.75 2.18 -1.21", "Se -1.89 1.08 2.38", "Se -1.88 1.08 -2.38", "Ga 0.01 -4.33 1.21", "Ga 0.01 -4.33 -1.21", "Ga -1.87 -1.08 1.22", "Ga -1.87 -1.08 -1.21", "Se -0.01 -2.17 2.38", "Se -0.01 -2.17 -2.38"], "top_of_the_path": ["Mn 0.01 0.30 0.91", "Ga 0.07 2.54 1.50", "Ga 0.06 1.83 -1.15", "Se 1.97 1.17 2.57", "Se 1.97 1.07 -2.58", "Se 0.00 4.61 2.59", "Se 0.01 4.16 -2.19", "Ga 1.98 -1.06 1.14", "Ga 1.95 -1.05 -1.35", "Se 3.73 -2.14 2.37", "Se 3.81 -2.22 -2.49", "Ga 3.72 2.17 1.21", "Ga 3.72 2.13 -1.24", "Se -3.83 -2.20 2.39", "Se -3.79 -2.21 -2.42", "Ga -3.71 2.15 1.23", "Ga -3.72 2.13 -1.21", "Se -1.93 1.00 2.48", "Se -1.93 1.05 -2.47", "Ga -0.01 -4.32 1.15", "Ga 0.00 -4.33 -1.27", "Ga -2.05 -1.18 1.19", "Ga -1.92 -1.08 -1.28", "Se -0.06 -2.16 2.29", "Se -0.01 -2.15 -2.40"]}, "run_times": ["relaxation with r²SCAN+rVV10 in our DFT code (4 atoms): 10 s on 8 vCPUs (AMD EPYC).", "starting structures, relaxed by the learned potential PET-MAD-S 1.6 (64 atoms): 26 s on 4 vCPUs (AMD EPYC).", "r²SCAN+rVV10 relaxations in our DFT code, with searches for lower electronic states, 10 runs (64 to 65 atoms): 45 to 692 s each on 16 vCPUs (AMD EPYC).", "a search for resting places and paths, by the learned potential PET-MAD-S 1.6 (65 atoms): 311 s on 8 vCPUs (AMD EPYC).", "r²SCAN+rVV10 climbing elastic band in our DFT code, with a search for lower electronic states at its top, 3 runs (65 atoms): 1,179 to 2,567 s each on 16 vCPUs (AMD EPYC).", "single points in our DFT code, with searches for lower electronic states, by r²SCAN+rVV10, rev-vdW-DF2, RPBE, 5 runs (1 to 65 atoms): 38 to 608 s each on 16 vCPUs (AMD EPYC).", "HSE06+rVV10 single point in our DFT code, started from r²SCAN+rVV10's, with searches for lower electronic states, 5 runs (1 to 65 atoms): 14 to 38 s each on one H200.", "single points in our DFT code, with searches for lower electronic states, by r²SCAN+rVV10 (64 atoms): 71 s on 16 vCPUs (AMD EPYC).", "r²SCAN+rVV10 relaxation of the solid metal in our DFT code (2 atoms): 13 s on 8 vCPUs (AMD EPYC)."]}